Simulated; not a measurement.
{"formula": "Cr2FeNi", "space_group": "Cmm2", "property": "Bader charges", "method": {"name": "r²SCAN, with Bader's analysis of the density", "program": "our DFT code", "known_error": "In our tests on over 100 crystals, our DFT code's and VASP's mean charges of an element differed by 0.01 e in the median, and by about 0.3 e at most, in perchlorates, where our DFT code's match a calculation with all the electrons."}, "notes": ["Sites are numbered by element in the order of the structure's list, and are given only where an element's atoms differ by 0.05 e or more.", "A Bader charge is not an oxidation state: in a salt it's usually smaller, and in an alloy it also counts how the atoms share the space.", "Our own script averages the atoms' charges, and gives any maximum of the density on a bond between two like atoms of a non-metal or metalloid to those atoms.", "Electrons between the atoms, as in an electride, count as an atom's unless the density has a maximum there.", "The remaining notes are on the crystal's structure and ground state.", "r²SCAN puts the magnetic metals Cr, Fe and Co too low in energy beside many of their compounds, so one that has been made can seem unstable, most of all where that element is among its competing phases.", "r²SCAN can give a metal moments that are too large, or that the real one lacks, and can choose the wrong order."], "caution": "The crystal's structure or ground state is in some doubt; see the notes after the results.", "values": {"mean_charges_e": {"Cr": 0.18, "Fe": 0.04, "Ni": -0.41}, "charges_of_unlike_sites_e": {"Cr1": 0.25, "Cr2": 0.12}, "mean_basin_volumes_Å3": {"Cr": 12.1, "Fe": 11.9, "Ni": 12.2}}, "structure": {"cell": {"a": 3.048, "b": 3.944, "c": 8.037}, "sites": [["Cr", "2a", 0, 0, 0], ["Cr", "2b", 0, 0.5, 0.2617], ["Fe", "2a", 0, 0, 0.5233], ["Ni", "2b", 0, 0.5, 0.755]], "relaxed_in": "r²SCAN", "starting_structure": "a calculated one from the Alexandria database"}, "ground_state": {"method": "r²SCAN", "program": "our DFT code", "energy_above_hull_meV_per_atom": 155, "magnetic_order": "ferrimagnetic"}, "notes_on_the_results": {"notes": ["The remaining notes are on the crystal's structure and ground state.", "In its magnetic order, a distortion shifts atoms by up to 0.04 Å, which is averaged out in the structure that is given."]}, "run_times": {"this_property": ["Our DFT code, r²SCAN single point with Bader charges (8 atoms, 1,024 k-points, spin-polarised): 7.1 min on 4 vCPUs (Intel Xeon)."]}}